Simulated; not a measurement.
{"material": "amorphous Ba₀.₆Al₀.₄O₁.₂ on Si", "family": "amorphous insulators on silicon, germanium and other cubic channels", "design": {"channel": "Si", "host": "Ba", "guest": "Al", "share": 0.4, "nitrogen": 0}, "what": "one periodic stack of amorphous Ba₀.₆Al₀.₄O₁.₂ and Si(001), with two interfaces", "formula": "Al20Ba30O76Si88", "method": "A stack is periodic, with two abrupt interfaces on Si(001), and has no native oxide, interlayer, hydrogen or fixed charge. The insulator has just enough extra anions to take the electrons of the faces' cut bonds. The insulator was melted and quenched between the faces by the learned potential PET-MAD, with every mass set to 25 u, under restraints that keep the channel whole, its back bonds free of anions, the anions apart and the film unpolarised. Then r²SCAN relaxed it for up to about eight steps at one k-point, with the channel's inner planes held, and lined up the two sides by the potentials at their atoms. The insulator's edges are medians over 6 cells of the glass alone, which PET-MAD quenched and r²SCAN relaxed. They are from PBE0 with 1/ε∞ of exact exchange, in one snapshot of PET-MAD's zero-point and 300 K vibrations. The channel's edges are HSE06's at r²SCAN's lattice, with the valence edge raised as spin–orbit coupling raises r²SCAN's. The code is our DFT code, but for the channel's lattice and spin–orbit shift and the glass's ε∞, which are VASP's.", "check_against_measurements": {"summary": "This method failed its check, against internal photoemission from one group on 12 channels and photoemission from seven groups on silicon. Between channels, a change in the insulator's conduction edge over the channel's valence edge was 0.68 eV off (root mean square), where 0.5 was allowed and predicting no change gives 0.70. A change of insulator was 0.69 eV off for electrons, against 0.64, and 0.87 for holes, against 0.92. Without silica, both were about twice as far off as predicting no change. Against internal photoemission, the conduction edges of insulators other than silica lay 0.5 eV too low on silicon, on average, and 0.5 eV too high on germanium. Barriers for holes were 0.7 eV too high on average, and Al₂O₃'s and HfO₂'s on silicon 0.9 to 2.3 eV too high. Nine of the alloy channels weren't compared, SiGe among them. The channel's gap, which the barrier for electrons subtracts, is unchecked, as are the density, the permittivity and the bonds.", "properties": {}}, "caveats": ["The potential feels no long-range field, and it sets where the ions near the interface end up, and so the interface's dipole. Melting eight pairs again in r²SCAN moved their mean barriers by up to 0.7 eV, and the standard errors leave that out.", "A stack has a gap if r²SCAN gives it over 0.3 eV at its one k-point. The others are averaged in, and the mean is unsound if they are the majority.", "By our own rule, a cell is partly crystallised if its cations' strongest Bragg peak is over half a perfect crystal's. Glassy ones have 0.15 to 0.4 of it, and some lie between.", "The hybrid's gaps of these glasses can miss those of real films by about 2 eV either way. Silica's is 9.9 eV against a measured 8.9 (Afanas'ev and Stesmans, 2000)."], "this_stack": {"electron_barrier_ev": 1.395, "hole_barrier_ev": 2.845, "r2scan_gap_at_one_k_point_ev": 1.134}, "mean_of_all_stacks": {"electron_barrier_ev": 1.427, "hole_barrier_ev": 2.814, "percent_with_a_gap": 90.0}, "partly_crystallised": false, "strongest_bragg_peak_of_the_cations": 0.152, "mean_atom_of_the_channel_faces": {"bonds_to_insulator_anions": 2.0, "bonds_to_insulator_cations": 0.0, "bonds_along_the_face": 0.0, "share_with_under_four_bonds": 0.0}, "largest_force_left_ev_angstrom": 0.557, "quench_ps": 13.8, "structure_from_learned_potential": {"lattice_angstrom": [[10.88, 0.0, 0.0], [0.0, 10.88, 0.0], [0.0, 0.0, 35.494]], "sites_fractional": [["Si", 0.0263, 0.0214, 0.3845], ["Si", 0.2421, 0.2242, 0.3774], ["Si", 0.9902, 0.4931, 0.3812], ["Si", 0.2665, 0.7721, 0.389], ["Si", 0.4814, 0.9777, 0.3804], ["Si", 0.781, 0.279, 0.3867], ["Si", 0.516, 0.5218, 0.3862], ["Si", 0.7266, 0.7266, 0.3813], ["Si", 0.1306, 0.3769, 0.3441], ["Si", 0.3792, 0.1164, 0.3409], ["Si", 0.1264, 0.8726, 0.3469], ["Si", 0.3716, 0.6276, 0.3485], ["Si", 0.6249, 0.3752, 0.349], ["Si", 0.8758, 0.1255, 0.3472], ["Si", 0.6237, 0.8703, 0.3435], ["Si", 0.8736, 0.6262, 0.3436], ["Si", 0.9999, 0.2503, 0.3069], ["Si", 0.2465, 0.995, 0.3054], ["Si", 0.0005, 0.7524, 0.3071], ["Si", 0.2539, 0.5034, 0.3072], ["Si", 0.5039, 0.2525, 0.3074], ["Si", 0.7514, 0.0007, 0.3076], ["Si", 0.4956, 0.7467, 0.3066], ["Si", 0.7473, 0.497, 0.307], ["Si", 0.125, 0.125, 0.2682], ["Si", 0.375, 0.375, 0.2682], ["Si", 0.125, 0.625, 0.2682], ["Si", 0.375, 0.875, 0.2682], ["Si", 0.625, 0.125, 0.2682], ["Si", 0.875, 0.375, 0.2682], ["Si", 0.625, 0.625, 0.2682], ["Si", 0.875, 0.875, 0.2682], ["Si", 0.0, 0.0, 0.2299], ["Si", 0.25, 0.25, 0.2299], ["Si", 0.0, 0.5, 0.2299], ["Si", 0.25, 0.75, 0.2299], ["Si", 0.5, 0.0, 0.2299], ["Si", 0.75, 0.25, 0.2299], ["Si", 0.5, 0.5, 0.2299], ["Si", 0.75, 0.75, 0.2299], ["Si", 0.125, 0.375, 0.1916], ["Si", 0.375, 0.125, 0.1916], ["Si", 0.125, 0.875, 0.1916], ["Si", 0.375, 0.625, 0.1916], ["Si", 0.625, 0.375, 0.1916], ["Si", 0.875, 0.125, 0.1916], ["Si", 0.625, 0.875, 0.1916], ["Si", 0.875, 0.625, 0.1916], ["Si", 0.0, 0.25, 0.1533], ["Si", 0.25, 0.0, 0.1533], ["Si", 0.0, 0.75, 0.1533], ["Si", 0.25, 0.5, 0.1533], ["Si", 0.5, 0.25, 0.1533], ["Si", 0.75, 0.0, 0.1533], ["Si", 0.5, 0.75, 0.1533], ["Si", 0.75, 0.5, 0.1533], ["Si", 0.125, 0.125, 0.1149], ["Si", 0.375, 0.375, 0.1149], ["Si", 0.125, 0.625, 0.1149], ["Si", 0.375, 0.875, 0.1149], ["Si", 0.625, 0.125, 0.1149], ["Si", 0.875, 0.375, 0.1149], ["Si", 0.625, 0.625, 0.1149], ["Si", 0.875, 0.875, 0.1149], ["Si", 0.0025, 0.9973, 0.0777], ["Si", 0.2442, 0.2539, 0.0753], ["Si", 0.9955, 0.5046, 0.0742], ["Si", 0.2449, 0.7551, 0.0747], ["Si", 0.4948, 0.002, 0.0754], ["Si", 0.7468, 0.2533, 0.0784], ["Si", 0.4936, 0.5062, 0.0795], ["Si", 0.7497, 0.7506, 0.0757], ["Si", 0.1147, 0.3765, 0.035], ["Si", 0.3672, 0.1265, 0.036], ["Si", 0.1172, 0.8791, 0.0339], ["Si", 0.3715, 0.6236, 0.0393], ["Si", 0.6192, 0.3829, 0.0437], ["Si", 0.8737, 0.1253, 0.0436], ["Si", 0.6237, 0.8782, 0.0379], ["Si", 0.8667, 0.6252, 0.0335], ["Si", 0.99, 0.2335, 0.0004], ["Si", 0.2118, 0.0381, 0.9956], ["Si", 0.9621, 0.7783, 0.9952], ["Si", 0.2692, 0.4777, 0.9997], ["Si", 0.4866, 0.2764, 0.0046], ["Si", 0.7659, 0.9995, 0.0029], ["Si", 0.5163, 0.7307, 0.002], ["Si", 0.713, 0.511, 0.999], ["Ba", 0.3887, 0.4376, 0.6093], ["O", 0.2182, 0.7497, 0.4314], ["O", 0.4489, 0.9094, 0.6691], ["O", 0.4243, 0.6587, 0.5748], ["Ba", 0.46, 0.041, 0.6129], ["O", 0.3169, 0.8988, 0.5644], ["O", 0.0741, 0.2095, 0.6196], ["O", 0.6449, 0.8193, 0.7604], ["O", 0.8582, 0.8889, 0.9877], ["O", 0.9379, 0.4536, 0.7776], ["Ba", 0.6327, 0.9596, 0.8214], ["Al", 0.6673, 0.9675, 0.5364], ["O", 0.8138, 0.6822, 0.6509], ["O", 0.5158, 0.7366, 0.8275], ["Ba", 0.4956, 0.0147, 0.938], ["O", 0.7309, 0.0766, 0.9651], ["Al", 0.6781, 0.2209, 0.5778], ["O", 0.132, 0.1295, 0.393], ["Al", 0.2249, 0.3137, 0.5221], ["O", 0.2673, 0.3953, 0.48], ["O", 0.2292, 0.4299, 0.5556], ["O", 0.6631, 0.1763, 0.839], ["O", 0.7223, 0.3127, 0.7658], ["Al", 0.7813, 0.7349, 0.7776], ["O", 0.9023, 0.6973, 0.747], ["Al", 0.48, 0.1964, 0.5171], ["O", 0.3241, 0.2123, 0.6417], ["O", 0.7441, 0.083, 0.5635], ["O", 0.6231, 0.8417, 0.8937], ["O", 0.4511, 0.7938, 0.9669], ["Ba", 0.3661, 0.9681, 0.4686], ["O", 0.1492, 0.9809, 0.6376], ["Al", 0.546, 0.7004, 0.7805], ["O", 0.7815, 0.3408, 0.5901], ["Ba", 0.7434, 0.5346, 0.8466], ["Ba", 0.277, 0.6086, 0.5106], ["O", 0.5498, 0.0515, 0.5116], ["O", 0.0362, 0.5115, 0.7085], ["O", 0.8015, 0.3005, 0.6715], ["Al", 0.2501, 0.7029, 0.7464], ["O", 0.7821, 0.7851, 0.4193], ["O", 0.323, 0.1835, 0.5291], ["O", 0.5624, 0.2814, 0.5502], ["Al", 0.3327, 0.2636, 0.6895], ["O", 0.4356, 0.1688, 0.8805], ["O", 0.8307, 0.7972, 0.8201], ["Ba", 0.6434, 0.8041, 0.6844], ["O", 0.4239, 0.088, 0.8021], ["O", 0.7278, 0.426, 0.9618], ["O", 0.1984, 0.1643, 0.7], ["Al", 0.5722, 0.2514, 0.8735], ["O", 0.7082, 0.2423, 0.905], ["Al", 0.3565, 0.0663, 0.8468], ["O", 0.5641, 0.244, 0.9667], ["O", 0.5528, 0.4058, 0.863], ["Ba", 0.2661, 0.7167, 0.8284], ["O", 0.0779, 0.2496, 0.5172], ["Ba", 0.6935, 0.6282, 0.5884], ["Ba", 0.7458, 0.0179, 0.4446], ["Al", 0.8026, 0.201, 0.8642], ["O", 0.9038, 0.2581, 0.9638], ["O", 0.4616, 0.4787, 0.4268], ["Ba", 0.0245, 0.9897, 0.8046], ["O", 0.2559, 0.0019, 0.9537], ["Ba", 0.508, 0.3143, 0.7861], ["Ba", 0.6951, 0.1497, 0.7145], ["Ba", 0.9788, 0.8009, 0.6802], ["O", 0.2079, 0.8448, 0.7674], ["O", 0.624, 0.6245, 0.3974], ["O", 0.8622, 0.3286, 0.8409], ["O", 0.9541, 0.1868, 0.7773], ["Al", 0.1767, 0.5334, 0.6831], ["O", 0.3786, 0.3736, 0.9905], ["Al", 0.1767, 0.1354, 0.6503], ["Ba", 0.236, 0.7591, 0.9405], ["Ba", 0.1058, 0.1708, 0.9046], ["O", 0.0001, 0.7457, 0.9528], ["O", 0.4354, 0.7766, 0.5029], ["O", 0.6769, 0.6012, 0.7807], ["Ba", 0.1291, 0.3168, 0.7522], ["O", 0.2785, 0.4136, 0.6958], ["Ba", 0.3549, 0.9943, 0.7324], ["Al", 0.4428, 0.803, 0.5522], ["O", 0.1561, 0.5978, 0.7731], ["Al", 0.7015, 0.3442, 0.6355], ["O", 0.1024, 0.1408, 0.9854], ["O", 0.892, 0.3804, 0.3876], ["Al", 0.4873, 0.7869, 0.8742], ["O", 0.2213, 0.6839, 0.6989], ["O", 0.5298, 0.0302, 0.4196], ["O", 0.6144, 0.4741, 0.642], ["Al", 0.8628, 0.3137, 0.79], ["O", 0.4516, 0.2216, 0.7195], ["O", 0.3939, 0.9189, 0.8667], ["Ba", 0.8729, 0.0944, 0.6309], ["O", 0.6124, 0.6206, 0.9862], ["O", 0.8082, 0.9659, 0.6844], ["Al", 0.7342, 0.2539, 0.9544], ["Al", 0.388, 0.3537, 0.449], ["O", 0.4975, 0.2773, 0.4751], ["O", 0.6253, 0.2025, 0.6249], ["Ba", 0.0553, 0.2961, 0.4481], ["Ba", 0.6424, 0.7023, 0.4772], ["O", 0.9024, 0.0795, 0.8736], ["Ba", 0.7785, 0.5023, 0.7053], ["O", 0.748, 0.5627, 0.5181], ["O", 0.5873, 0.864, 0.5668], ["O", 0.3747, 0.8782, 0.3946], ["Ba", 0.2845, 0.7754, 0.632], ["O", 0.195, 0.0798, 0.8482], ["O", 0.3867, 0.6744, 0.8909], ["O", 0.9837, 0.9786, 0.4258], ["O", 0.1724, 0.5508, 0.6346], ["O", 0.3003, 0.2682, 0.4171], ["Ba", 0.726, 0.3604, 0.4979], ["Ba", 0.9883, 0.7514, 0.4493], ["Ba", 0.837, 0.8809, 0.9091], ["Ba", 0.4731, 0.4953, 0.9271], ["O", 0.4043, 0.6737, 0.7603], ["O", 0.7602, 0.8919, 0.504], ["O", 0.2431, 0.5333, 0.959], ["Ba", 0.1389, 0.0537, 0.5614], ["Al", 0.0087, 0.5752, 0.7542], ["O", 0.0285, 0.5339, 0.4232], ["Ba", 0.026, 0.4171, 0.5953], ["O", 0.7695, 0.2489, 0.431]]}, "structure_after_r2scan": {"lattice_angstrom": [[10.88, 0.0, 0.0], [0.0, 10.88, 0.0], [0.0, 0.0, 35.494]], "sites_fractional": [["Si", 0.0305, 0.0245, 0.3839], ["Si", 0.2489, 0.2245, 0.3769], ["Si", 0.9929, 0.4941, 0.3809], ["Si", 0.2705, 0.774, 0.3883], ["Si", 0.4848, 0.9796, 0.3796], ["Si", 0.7847, 0.2795, 0.386], ["Si", 0.5204, 0.5226, 0.3856], ["Si", 0.7309, 0.7268, 0.3802], ["Si", 0.1345, 0.3778, 0.3446], ["Si", 0.3828, 0.1171, 0.3399], ["Si", 0.1282, 0.8735, 0.3469], ["Si", 0.3742, 0.6279, 0.3487], ["Si", 0.6276, 0.375, 0.3489], ["Si", 0.8787, 0.1267, 0.3469], ["Si", 0.6267, 0.871, 0.3432], ["Si", 0.877, 0.626, 0.3429], ["Si", 0.0024, 0.2521, 0.307], ["Si", 0.2478, 0.9957, 0.3052], ["Si", 0.0022, 0.7537, 0.3067], ["Si", 0.2553, 0.5044, 0.3071], ["Si", 0.506, 0.2542, 0.3068], ["Si", 0.7532, 0.002, 0.3073], ["Si", 0.4968, 0.7478, 0.3065], ["Si", 0.7486, 0.4973, 0.3067], ["Si", 0.125, 0.125, 0.2682], ["Si", 0.375, 0.375, 0.2682], ["Si", 0.125, 0.625, 0.2682], ["Si", 0.375, 0.875, 0.2682], ["Si", 0.625, 0.125, 0.2682], ["Si", 0.875, 0.375, 0.2682], ["Si", 0.625, 0.625, 0.2682], ["Si", 0.875, 0.875, 0.2682], ["Si", 0.0, 0.0, 0.2299], ["Si", 0.25, 0.25, 0.2299], ["Si", 0.0, 0.5, 0.2299], ["Si", 0.25, 0.75, 0.2299], ["Si", 0.5, 0.0, 0.2299], ["Si", 0.75, 0.25, 0.2299], ["Si", 0.5, 0.5, 0.2299], ["Si", 0.75, 0.75, 0.2299], ["Si", 0.125, 0.375, 0.1916], ["Si", 0.375, 0.125, 0.1916], ["Si", 0.125, 0.875, 0.1916], ["Si", 0.375, 0.625, 0.1916], ["Si", 0.625, 0.375, 0.1916], ["Si", 0.875, 0.125, 0.1916], ["Si", 0.625, 0.875, 0.1916], ["Si", 0.875, 0.625, 0.1916], ["Si", 0.0, 0.25, 0.1533], ["Si", 0.25, 0.0, 0.1533], ["Si", 0.0, 0.75, 0.1533], ["Si", 0.25, 0.5, 0.1533], ["Si", 0.5, 0.25, 0.1533], ["Si", 0.75, 0.0, 0.1533], ["Si", 0.5, 0.75, 0.1533], ["Si", 0.75, 0.5, 0.1533], ["Si", 0.125, 0.125, 0.1149], ["Si", 0.375, 0.375, 0.1149], ["Si", 0.125, 0.625, 0.1149], ["Si", 0.375, 0.875, 0.1149], ["Si", 0.625, 0.125, 0.1149], ["Si", 0.875, 0.375, 0.1149], ["Si", 0.625, 0.625, 0.1149], ["Si", 0.875, 0.875, 0.1149], ["Si", 0.0036, 0.9962, 0.0778], ["Si", 0.2455, 0.2524, 0.0752], ["Si", 0.998, 0.5022, 0.0742], ["Si", 0.2478, 0.7523, 0.075], ["Si", 0.4962, 0.0002, 0.0755], ["Si", 0.7482, 0.252, 0.0787], ["Si", 0.4949, 0.5046, 0.0794], ["Si", 0.7514, 0.7489, 0.0756], ["Si", 0.1171, 0.3743, 0.0344], ["Si", 0.3693, 0.1243, 0.0361], ["Si", 0.1212, 0.8767, 0.0347], ["Si", 0.3733, 0.6212, 0.0388], ["Si", 0.6208, 0.3798, 0.044], ["Si", 0.8747, 0.1247, 0.0438], ["Si", 0.6242, 0.8757, 0.0379], ["Si", 0.8699, 0.6222, 0.0337], ["Si", 0.9939, 0.228, 0.0002], ["Si", 0.2156, 0.0327, 0.9963], ["Si", 0.9684, 0.7759, 0.9966], ["Si", 0.2729, 0.4744, 0.9991], ["Si", 0.4894, 0.2731, 0.0046], ["Si", 0.7688, 0.9958, 0.0038], ["Si", 0.5198, 0.7265, 0.0017], ["Si", 0.7161, 0.5067, 0.9999], ["Ba", 0.4105, 0.4249, 0.6072], ["O", 0.2262, 0.752, 0.4313], ["O", 0.475, 0.8958, 0.6646], ["O", 0.4483, 0.6489, 0.5731], ["Ba", 0.4846, 0.0335, 0.61], ["O", 0.3361, 0.8876, 0.5609], ["O", 0.0962, 0.2001, 0.6207], ["O", 0.6586, 0.8372, 0.7595], ["O", 0.8638, 0.8863, 0.9895], ["O", 0.948, 0.447, 0.7736], ["Ba", 0.6565, 0.9547, 0.826], ["Al", 0.6871, 0.9622, 0.5347], ["O", 0.8363, 0.6906, 0.6463], ["O", 0.5348, 0.7306, 0.8267], ["Ba", 0.5014, 0.0088, 0.9397], ["O", 0.7354, 0.0691, 0.9648], ["Al", 0.7003, 0.213, 0.5793], ["O", 0.1374, 0.1318, 0.3925], ["Al", 0.2398, 0.3054, 0.5211], ["O", 0.2779, 0.3867, 0.4789], ["O", 0.2469, 0.4214, 0.5546], ["O", 0.6699, 0.1784, 0.8385], ["O", 0.719, 0.3325, 0.7668], ["Al", 0.7954, 0.744, 0.7735], ["O", 0.9123, 0.6908, 0.7434], ["Al", 0.498, 0.1922, 0.5172], ["O", 0.3494, 0.2033, 0.6413], ["O", 0.7622, 0.0754, 0.5631], ["O", 0.6514, 0.8037, 0.8939], ["O", 0.458, 0.7863, 0.9651], ["Ba", 0.3776, 0.9588, 0.469], ["O", 0.1767, 0.9689, 0.6334], ["Al", 0.5579, 0.7162, 0.7783], ["O", 0.8056, 0.3306, 0.5922], ["Ba", 0.7343, 0.5406, 0.8438], ["Ba", 0.2976, 0.6001, 0.5079], ["O", 0.5703, 0.049, 0.51], ["O", 0.0547, 0.5134, 0.7065], ["O", 0.8311, 0.2917, 0.6754], ["Al", 0.2551, 0.7126, 0.7448], ["O", 0.7888, 0.7847, 0.4181], ["O", 0.3403, 0.1764, 0.5281], ["O", 0.5794, 0.2701, 0.5527], ["Al", 0.3535, 0.2489, 0.6901], ["O", 0.4416, 0.1649, 0.8801], ["O", 0.8527, 0.8098, 0.8143], ["Ba", 0.6719, 0.8038, 0.6823], ["O", 0.4359, 0.067, 0.8031], ["O", 0.7325, 0.4203, 0.9629], ["O", 0.2242, 0.1405, 0.698], ["Al", 0.5783, 0.2494, 0.8739], ["O", 0.7137, 0.2377, 0.905], ["Al", 0.3739, 0.0511, 0.8487], ["O", 0.569, 0.2376, 0.9672], ["O", 0.5554, 0.4033, 0.8637], ["Ba", 0.2793, 0.753, 0.827], ["O", 0.0932, 0.2409, 0.5163], ["Ba", 0.7132, 0.617, 0.5879], ["Ba", 0.7505, 0.0159, 0.4429], ["Al", 0.8104, 0.2048, 0.8639], ["O", 0.9081, 0.2512, 0.9634], ["O", 0.4678, 0.4776, 0.4262], ["Ba", 0.0277, 0.9868, 0.8024], ["O", 0.2604, 0.9961, 0.9541], ["Ba", 0.5027, 0.2961, 0.7872], ["Ba", 0.7252, 0.1383, 0.721], ["Ba", 0.0077, 0.791, 0.6795], ["O", 0.2017, 0.858, 0.7599], ["O", 0.6282, 0.6254, 0.3967], ["O", 0.8658, 0.3339, 0.8402], ["O", 0.9264, 0.1784, 0.7736], ["Al", 0.2012, 0.5252, 0.6832], ["O", 0.3824, 0.3699, 0.9895], ["Al", 0.2042, 0.1207, 0.6482], ["Ba", 0.2411, 0.7528, 0.9397], ["Ba", 0.1197, 0.1515, 0.905], ["O", 0.0072, 0.7476, 0.9536], ["O", 0.4574, 0.767, 0.5007], ["O", 0.6864, 0.6153, 0.7752], ["Ba", 0.0738, 0.2862, 0.7281], ["O", 0.2901, 0.396, 0.6974], ["Ba", 0.385, 0.9784, 0.7321], ["Al", 0.464, 0.7929, 0.55], ["O", 0.1654, 0.6113, 0.7731], ["Al", 0.7303, 0.3316, 0.6387], ["O", 0.1053, 0.1339, 0.9852], ["O", 0.8937, 0.3828, 0.3881], ["Al", 0.5082, 0.771, 0.8749], ["O", 0.244, 0.6766, 0.6974], ["O", 0.5324, 0.0318, 0.4191], ["O", 0.641, 0.461, 0.6446], ["Al", 0.8613, 0.3181, 0.7899], ["O", 0.4737, 0.2064, 0.7195], ["O", 0.4319, 0.9139, 0.8697], ["Ba", 0.8955, 0.0808, 0.63], ["O", 0.6166, 0.6162, 0.9865], ["O", 0.8396, 0.9635, 0.6864], ["Al", 0.7389, 0.2498, 0.9547], ["Al", 0.4013, 0.3487, 0.4484], ["O", 0.5129, 0.2829, 0.4769], ["O", 0.6557, 0.1896, 0.627], ["Ba", 0.0664, 0.2977, 0.4474], ["Ba", 0.6642, 0.6928, 0.477], ["O", 0.9106, 0.0822, 0.872], ["Ba", 0.7767, 0.4969, 0.7095], ["O", 0.7718, 0.5505, 0.5183], ["O", 0.6069, 0.857, 0.5644], ["O", 0.3776, 0.8808, 0.3934], ["Ba", 0.3095, 0.7641, 0.6295], ["O", 0.2118, 0.0346, 0.8512], ["O", 0.3931, 0.6693, 0.8886], ["O", 0.9889, 0.9827, 0.4255], ["O", 0.2027, 0.5363, 0.6344], ["O", 0.3134, 0.2636, 0.4163], ["Ba", 0.7454, 0.3481, 0.4981], ["Ba", 0.9967, 0.7569, 0.4485], ["Ba", 0.8499, 0.885, 0.9131], ["Ba", 0.4801, 0.4957, 0.9278], ["O", 0.4119, 0.7114, 0.7594], ["O", 0.7795, 0.8866, 0.5021], ["O", 0.2469, 0.5288, 0.9579], ["Ba", 0.1598, 0.0452, 0.5599], ["Al", 0.0235, 0.5721, 0.753], ["O", 0.0326, 0.5366, 0.4227], ["Ba", 0.0488, 0.4096, 0.5952], ["O", 0.7729, 0.2465, 0.4302]]}, "definitions": "The barrier for holes is the channel's valence edge less the insulator's, and that for electrons is the insulator's conduction edge less the channel's. By our own rule, the glass's valence edge passes over one filled level for every 20 anions, which in oxides usually puts it 0.2 to 0.7 eV under the highest, and with nitrogen can put it further. Its conduction edge passes over up to as many empty levels that are spread over fewer than ten atoms.", "run_times": ["r²SCAN and HSE06 on the channel's crystal in our DFT code (8 atoms): 26 s on 16 vCPUs (Intel Xeon).", "melt, quench and vibrations of the glass with PET-MAD, 6 runs (99 atoms): 1,309 to 2,111 s each on 4 vCPUs (AMD EPYC).", "r²SCAN relaxation of the glass in our DFT code, 6 runs (99 atoms): 98 to 584 s each on 16 vCPUs (AMD EPYC).", "levels of the glass in our DFT code, once with HSE06 and twice with dielectric-dependent PBE0, 6 runs (99 atoms): 202 to 371 s each on 16 vCPUs (AMD EPYC).", "melt and quench of the insulator on the channel with PET-MAD, 10 runs (214 atoms): 569 to 1,355 s each on 16 vCPUs (AMD EPYC, Intel Xeon).", "r²SCAN relaxation of the stack in our DFT code, 10 runs (214 atoms): 150 to 335 s each on 16 vCPUs (AMD EPYC, Intel Xeon)."]}